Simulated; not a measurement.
{"formula": "Ag2HgICl3", "space_group": "Cm", "property": "band gap", "method": {"name": "HSE06, without phonons or spin–orbit coupling, but for the values that name the coupling", "program": "dft", "known_error": "In our tests on 80 compounds of Cu or Ag, HSE06 missed the measured gap by 0.35 eV on average, and was usually too narrow."}, "notes": ["HSE06's band edges were sought on its k-mesh, at points where the ground state's bands lie at or near their edges, and where its own levels pointed to a narrower gap. So a place that symmetry doesn't fix is usually taken from those bands, and is only rough.", "The change that spin–orbit coupling makes to the gap is from HSE06 made self-consistent with it.", "Coordinates of k are in the reciprocal axes of the conventional cell."], "values": {"band_gap_eV": 2.15, "gap_type": "indirect", "valence_top_at": "near k = (0.41, 0.1, 0)", "conduction_bottom_at": "Γ", "least_direct_gap_eV": 2.22, "least_direct_gap_at": "Γ", "band_gap_with_spin_orbit_eV": 2.04, "least_direct_gap_with_spin_orbit_eV": 2.09}, "structure": {"cell": {"a": 13.54, "b": 4.215, "c": 6.785, "beta": 112.15}, "sites": [["Ag", "2a", 0, 0, 0], ["Ag", "2a", 0.2536, 0, 0.2186], ["Hg", "2a", 0.523, 0, 0.5308], ["I", "2a", 0.3707, 0, 0.695], ["Cl", "2a", 0.1386, 0, 0.8088], ["Cl", "2a", 0.6215, 0, 0.2941], ["Cl", "2a", 0.8784, 0, 0.2159]], "relaxed_in": "r²SCAN+rVV10", "starting_structure": "a calculated one from the Open Quantum Materials Database"}, "ground_state": {"method": "r²SCAN+rVV10", "program": "dft", "energy_above_hull_meV_per_atom": 23, "band_gap_eV": 1.3, "band_gap_with_spin_orbit_eV": 1.25, "magnetic_order": "none"}, "notes_on_the_results": {"notes": ["At their nearest, the two edges' k-points lie 0.26 Å⁻¹ apart.", "The remaining notes are on the crystal's structure and ground state.", "The crystal's relaxation began in space group P1 with 7 atoms in the primitive cell, and ended within 0.03 Å of the higher symmetry of space group Cm."]}, "run_times": {"this_property": ["HSE06 single point with band energies, 2 runs (7 atoms): 15 s (36 k-points, bands at 1 k-point) and 25 s (96 k-points, bands at 2 k-points) on 16 vCPUs.", "HSE06+SOC single point with band energies (7 atoms, 36 k-points, bands at 1 k-point): 1.8 min on 16 vCPUs (Intel Xeon).", "Together these used 39 vCPU-minutes."]}}